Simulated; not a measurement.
{"material": "amorphous SiO₂/largely crystalline HfO₂ with an oxide layer of 50% Cs and 50% Tl", "family": "dipole layers between amorphous silica and largely crystalline hafnia", "design": {"dopant": "Tl", "codopant": "Cs", "share": 50}, "added_cations_1e14_per_cm2": {"Cs": 3.63, "Tl": 3.63}, "method": "Learned potentials made this structure. NEP89 quenched the two films, and PET-MAD relaxed them, and then, with every mass set to 25 u, melted the middle of the stack at 5000 K, held it at 3200 K for 4.5 ps, cooled it to 1400 K in 9 ps and then to 100 K, and relaxed it. r²SCAN at 500 eV (PAW, Γ point, dipole correction) then relaxed it for up to 12 steps, towards 0.12 eV/Å. Atoms tagged 0 stayed where the potentials put them, and those tagged 2 moved as one body. The undoped stacks' and crystalline oxides' values were calculated beforehand in the DFT code, with the same PAW files. A threshold shift is the vacuum step of a blank, which is the same stack with a layer of HfO₂, less this stack's.", "check_against_measurements": "This method missed its check: for six elements, differences between mean shifts were 0.32 V off, where 0.25 was allowed and predicting no change gives 0.44. That supports a large change's direction, and not its size. The other quantities are unchecked. No measured shift was compared for Cs. No measured shift was compared for Tl.", "limits": "There is no silicon channel, gate metal or fixed charge, and the layer was put at the interface by hand. The potentials have no explicit long-range electrostatics. PET-MAD's energies favour large dipoles more than r²SCAN's do, so it probably exaggerates differences between layers. The slab's free faces can set its gap. The melt's height is fixed by an assumed volume for each oxide, which the added thickness mostly repeats.", "note": "This is one small glass. Its step scatters from glass to glass by 0.6 to 1.2 V, depending on the layer, so only the mean of many is a prediction. A state's shares are as the DFT code divides it among the atoms, and another division would give other shares.", "zero_of_the_shifts": "The blank only adds HfO₂ to HfO₂, which should shift nothing, yet its vacuum step lies 0.26 ± 0.05 V from that of the stack with no layer, for an unknown cause. So the zero of these shifts is unsure by about that much, and those from the blank were mostly more negative than the measured ones.", "threshold_shift_of_all_cells_V": {"mean": -1.722, "standard_error": 0.103, "cells": 122, "mean_from_the_stack_with_no_layer": -1.457}, "r2SCAN": {"vacuum_step_hafnia_less_silica_eV": -3.043, "slab_gap_eV": 0.931, "highest_filled_state_shares": {"O": 0.93, "Si": 0.07, "Hf": 0.0, "Cs": 0.0, "Tl": 0.0}, "lowest_empty_state_shares": {"O": 0.41, "Si": 0.0, "Hf": 0.59, "Cs": 0.0, "Tl": 0.0}, "threshold_shift_V": 1.04, "largest_force_left_eV_per_angstrom": 0.101, "dopants": {"Cs": {"effective_coordination_number": 5.12, "oxygen_bond_angstrom": 3.068, "share_of_its_oxygens_on_Si": 0.65, "share_of_its_oxygens_on_Hf": 0.35}, "Tl": {"effective_coordination_number": 3.48, "oxygen_bond_angstrom": 2.621, "share_of_its_oxygens_on_Si": 0.36, "share_of_its_oxygens_on_Hf": 0.64}}, "Si_O_Si_bridges": 46, "oxygens_on_one_Si": 4, "O_O_bonds": 0}, "structure_from_the_learned_potentials": {"cell_angstrom": [10.5, 10.5, 31.0], "elements": "O O Si O Si Si Si O O O O Si O O O O O O O Si O Si O Si O Si Si O O Si O Si O O O O O Si O O Si O Si Si O O Si O O O O Si Si O O O Si O Si O O O O O O O O Si O Si Si O Hf O O Hf O Hf O O Hf O Hf O O O O O Hf Hf O O Hf O O O O Hf O O Hf O O O O O O O Hf Hf O O O O Hf O Hf O Hf Hf O O Hf Hf Hf O O Hf O O Hf O Hf O O O O Hf O Hf O O O O O Cs O Cs Tl Cs O O Tl Cs Tl Tl", "tags": "011100011011011010010101011011011011110001000101111110110001100010011101221111111222212112211211212112111122122121222221122211212222211122112121111111111111", "positions_angstrom": [[1.367, 3.552, 9.477], [1.433, 5.133, 11.543], [6.828, 4.967, 10.005], [4.647, 4.947, 12.992], [2.68, 0.043, 7.682], [1.785, 3.06, 7.98], [7.221, 2.867, 6.366], [4.702, 10.172, 12.861], [8.864, 9.365, 11.467], [1.906, 1.447, 7.914], [6.903, 0.469, 11.8], [4.234, 8.659, 12.658], [5.672, 4.278, 9.069], [0.665, 9.072, 14.874], [5.388, 7.535, 13.014], [3.459, 10.0, 9.028], [2.948, 3.163, 13.772], [0.466, 3.497, 7.055], [2.461, 7.602, 9.007], [1.521, 2.405, 13.559], [6.526, 1.433, 5.964], [1.394, 8.394, 13.581], [8.234, 2.994, 7.718], [8.038, 0.105, 10.662], [9.153, 5.465, 6.988], [5.771, 6.02, 12.532], [9.33, 2.484, 14.76], [6.089, 9.77, 7.198], [8.996, 1.27, 10.282], [5.89, 0.844, 12.984], [8.081, 5.749, 9.306], [10.327, 8.818, 11.151], [1.164, 2.513, 11.98], [5.876, 3.805, 6.578], [1.666, 0.908, 14.19], [10.248, 7.18, 11.167], [5.992, 6.039, 10.934], [1.812, 3.651, 10.997], [10.291, 7.312, 8.301], [7.688, 7.738, 7.776], [4.943, 3.433, 7.889], [9.61, 0.844, 14.647], [8.811, 6.591, 8.109], [9.366, 3.856, 6.835], [3.839, 0.305, 6.534], [3.73, 8.362, 11.163], [5.399, 0.698, 6.931], [3.419, 3.497, 11.173], [9.573, 5.096, 12.619], [7.141, 5.5, 13.272], [3.001, 8.401, 13.705], [0.277, 6.045, 12.165], [8.138, 4.346, 12.613], [5.242, 8.067, 8.988], [7.528, 4.003, 11.149], [0.351, 3.124, 14.424], [3.756, 8.474, 9.56], [8.5, 3.417, 5.446], [6.584, 8.789, 8.366], [5.219, 2.316, 12.679], [0.868, 6.847, 13.483], [1.533, 9.385, 7.385], [3.312, 3.668, 7.679], [7.314, 9.8, 9.415], [6.384, 0.794, 14.494], [0.505, 9.265, 9.778], [5.182, 1.82, 8.121], [0.54, 0.202, 15.173], [8.326, 3.061, 13.581], [4.108, 3.458, 12.645], [1.046, 8.33, 8.564], [0.886, 9.232, 12.315], [8.382, 9.725, 24.02], [4.884, 0.66, 25.547], [7.773, 7.005, 17.032], [2.738, 7.391, 21.612], [1.203, 4.239, 21.951], [4.747, 5.616, 19.84], [8.475, 4.402, 21.954], [3.643, 0.195, 19.11], [10.084, 5.279, 20.908], [10.13, 5.592, 23.738], [1.378, 4.473, 24.024], [3.132, 0.337, 23.735], [3.131, 5.584, 23.729], [2.877, 5.618, 20.725], [10.132, 0.342, 23.727], [4.535, 6.913, 18.415], [3.185, 0.06, 20.968], [6.632, 7.06, 25.12], [1.38, 0.659, 25.548], [3.259, 8.554, 20.161], [6.814, 7.554, 21.642], [1.378, 3.101, 25.498], [6.402, 10.422, 19.235], [9.723, 5.71, 19.022], [4.877, 3.102, 25.502], [10.058, 8.816, 21.147], [3.13, 3.058, 23.542], [10.229, 3.331, 20.047], [6.71, 3.459, 21.353], [8.379, 5.912, 25.554], [4.972, 9.82, 21.858], [0.731, 0.368, 16.738], [1.572, 9.445, 21.892], [0.743, 7.049, 21.234], [10.131, 8.315, 23.541], [6.631, 8.314, 23.537], [4.932, 9.026, 18.764], [10.132, 7.062, 25.126], [4.882, 5.911, 25.543], [6.634, 4.845, 19.882], [10.132, 3.066, 23.54], [8.642, 6.907, 21.183], [3.132, 7.057, 25.117], [3.132, 8.31, 23.533], [10.133, 1.809, 25.122], [6.633, 0.341, 23.73], [6.632, 1.807, 25.125], [6.642, 0.391, 21.071], [8.088, 9.41, 21.847], [8.383, 0.659, 25.548], [1.381, 9.724, 24.019], [3.132, 1.807, 25.126], [10.299, 2.075, 21.449], [8.063, 1.847, 21.273], [8.381, 8.354, 25.493], [3.08, 3.572, 21.272], [4.881, 8.352, 25.491], [8.384, 3.101, 25.495], [4.881, 4.469, 24.023], [6.632, 5.588, 23.732], [8.382, 4.476, 24.025], [4.899, 4.312, 21.959], [5.345, 1.895, 21.14], [3.915, 3.781, 19.462], [1.384, 8.352, 25.492], [4.883, 9.723, 24.019], [4.966, 9.14, 16.853], [8.318, 7.105, 18.842], [1.384, 5.911, 25.549], [6.594, 7.931, 19.725], [6.626, 3.062, 23.544], [10.219, 0.287, 20.659], [9.62, 8.586, 19.201], [10.156, 5.688, 16.004], [8.947, 2.946, 16.212], [7.912, 8.83, 14.464], [5.282, 6.894, 16.105], [1.693, 2.88, 17.744], [4.932, 6.894, 21.554], [2.039, 1.769, 21.17], [1.492, 8.767, 17.849], [6.338, 3.549, 16.819], [8.956, 0.836, 18.098], [4.356, 0.659, 15.854]]}, "structure_after_r2SCAN": {"cell_angstrom": [10.5, 10.5, 31.0], "elements": "O O Si O Si Si Si O O O O Si O O O O O O O Si O Si O Si O Si Si O O Si O Si O O O O O Si O O Si O Si Si O O Si O O O O Si Si O O O Si O Si O O O O O O O O Si O Si Si O Hf O O Hf O Hf O O Hf O Hf O O O O O Hf Hf O O Hf O O O O Hf O O Hf O O O O O O O Hf Hf O O O O Hf O Hf O Hf Hf O O Hf Hf Hf O O Hf O O Hf O Hf O O O O Hf O Hf O O O O O Cs O Cs Tl Cs O O Tl Cs Tl Tl", "tags": "011100011011011010010101011011011011110001000101111110110001100010011101221111111222212112211211212112111122122121222221122211212222211122112121111111111111", "positions_angstrom": [[1.367, 3.552, 9.477], [1.463, 5.067, 11.601], [6.83, 4.955, 9.997], [4.664, 4.808, 12.985], [2.68, 0.043, 7.682], [1.785, 3.06, 7.98], [7.221, 2.867, 6.366], [4.612, 10.05, 13.07], [8.821, 9.204, 11.416], [1.906, 1.447, 7.914], [6.789, 0.161, 11.879], [4.176, 8.553, 12.701], [5.672, 4.278, 9.069], [0.629, 9.003, 14.898], [5.316, 7.411, 13.05], [3.459, 10.0, 9.028], [2.923, 3.065, 13.76], [0.466, 3.497, 7.055], [2.461, 7.602, 9.007], [1.478, 2.335, 13.55], [6.526, 1.433, 5.964], [1.315, 8.298, 13.59], [8.234, 2.994, 7.718], [8.001, 0.036, 10.729], [9.153, 5.465, 6.988], [5.754, 5.921, 12.536], [9.279, 2.406, 14.74], [6.089, 9.77, 7.198], [8.898, 1.265, 10.55], [5.836, 0.707, 13.034], [8.081, 5.749, 9.306], [10.314, 8.749, 11.123], [1.13, 2.455, 11.974], [5.876, 3.805, 6.578], [1.616, 0.835, 14.189], [10.313, 7.103, 11.111], [5.987, 6.007, 10.946], [1.798, 3.59, 11.004], [10.291, 7.312, 8.301], [7.688, 7.738, 7.776], [4.943, 3.433, 7.889], [9.561, 0.766, 14.657], [8.811, 6.591, 8.109], [9.366, 3.856, 6.835], [3.839, 0.305, 6.534], [3.74, 8.376, 11.17], [5.399, 0.698, 6.931], [3.404, 3.396, 11.162], [9.551, 5.006, 12.554], [7.136, 5.422, 13.272], [2.919, 8.226, 13.7], [0.259, 5.968, 12.147], [8.119, 4.263, 12.579], [5.242, 8.067, 8.988], [7.491, 3.954, 11.124], [0.308, 3.044, 14.437], [3.756, 8.474, 9.56], [8.5, 3.417, 5.446], [6.584, 8.789, 8.366], [5.173, 2.162, 12.652], [0.733, 6.771, 13.513], [1.533, 9.385, 7.385], [3.312, 3.668, 7.679], [7.314, 9.8, 9.415], [6.364, 0.756, 14.538], [0.505, 9.265, 9.778], [5.182, 1.82, 8.121], [0.496, 0.137, 15.173], [8.293, 2.99, 13.563], [4.092, 3.334, 12.628], [1.046, 8.33, 8.564], [0.828, 9.156, 12.334], [8.225, 9.948, 24.124], [4.727, 0.883, 25.651], [7.732, 7.26, 17.103], [2.601, 7.628, 21.699], [1.035, 4.457, 22.058], [4.601, 5.822, 19.937], [8.326, 4.62, 22.061], [3.55, 0.42, 19.192], [9.935, 5.516, 21.003], [9.973, 5.816, 23.842], [1.221, 4.696, 24.128], [2.975, 0.56, 23.839], [2.974, 5.807, 23.833], [2.727, 5.85, 20.833], [9.975, 0.565, 23.831], [4.393, 7.122, 18.527], [3.052, 0.294, 21.033], [6.475, 7.283, 25.224], [1.223, 0.882, 25.652], [3.081, 8.793, 20.234], [6.679, 7.784, 21.724], [1.22, 3.324, 25.602], [6.297, 10.619, 19.355], [9.592, 5.941, 19.124], [4.72, 3.325, 25.606], [9.934, 9.062, 21.248], [2.973, 3.281, 23.646], [10.081, 3.558, 20.13], [6.557, 3.676, 21.461], [8.222, 6.135, 25.658], [4.826, 10.043, 21.964], [0.682, 0.315, 16.744], [1.433, 9.68, 22.0], [0.605, 7.277, 21.347], [9.974, 8.538, 23.645], [6.474, 8.536, 23.641], [4.811, 9.233, 18.849], [9.975, 7.286, 25.23], [4.724, 6.134, 25.647], [6.487, 5.049, 19.991], [9.975, 3.289, 23.644], [8.5, 7.123, 21.298], [2.975, 7.28, 25.22], [2.974, 8.533, 23.637], [9.976, 2.032, 25.226], [6.476, 0.564, 23.834], [6.475, 2.03, 25.229], [6.507, 0.614, 21.175], [7.937, 9.636, 21.952], [8.226, 0.882, 25.652], [1.224, 9.947, 24.123], [2.975, 2.03, 25.23], [10.127, 2.325, 21.542], [7.91, 2.075, 21.389], [8.224, 8.577, 25.597], [2.914, 3.807, 21.358], [4.724, 8.575, 25.595], [8.226, 3.324, 25.599], [4.724, 4.692, 24.127], [6.475, 5.811, 23.836], [8.225, 4.699, 24.129], [4.743, 4.537, 22.061], [5.204, 2.113, 21.229], [3.744, 4.001, 19.56], [1.226, 8.576, 25.596], [4.726, 9.946, 24.123], [4.891, 9.297, 16.961], [8.217, 7.349, 18.915], [1.226, 6.134, 25.653], [6.478, 8.124, 19.801], [6.469, 3.285, 23.648], [10.074, 0.529, 20.778], [9.533, 8.806, 19.31], [9.942, 5.623, 16.028], [8.857, 2.866, 16.191], [7.908, 8.754, 14.264], [5.294, 7.049, 16.222], [1.636, 2.814, 17.829], [4.788, 7.136, 21.638], [1.908, 1.999, 21.242], [1.402, 8.709, 17.826], [6.269, 3.494, 16.933], [8.895, 0.824, 18.055], [4.282, 0.727, 15.759]]}, "run_times": ["melt and quench of 2 cells with the learned potential PET-MAD, 64 runs (156 atoms): 1,880 to 4,487 s each on 4 vCPUs (AMD EPYC, Intel Xeon).", "r²SCAN relaxation, 124 runs (156 atoms): 123 to 1,184 s each on 16 vCPUs (AMD EPYC, Intel Xeon).", "HSE06 single point, 4 runs (156 atoms): 455 to 1,571 s each on 16 vCPUs (AMD EPYC, Intel Xeon)."]}